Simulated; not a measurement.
{"formula": "HfTi4Cu", "space_group": "P4/mmm", "property": "plasma frequency and Fermi velocity", "method": {"name": "r²SCAN", "program": "The DFT code and BoltzTraP2 26.3.1", "known_error": "In our tests on 28 metals, its plasma frequencies missed the measured ones by 13% in the median and were mostly too high, most of all in the magnets Fe and FeSn, at 1.7 and 2.6 times the measured."}, "notes": ["BoltzTraP2 interpolated the bands from 1224 irreducible k-points. The sums over the Fermi surface are at 300 K, without spin–orbit coupling. The plasma frequency is Drude's, unscreened. All electrons are taken to have one mean free path λ, which isn't calculated. Correlations that make electrons heavier are left out."], "structure": {"cell": {"a": 2.938, "c": 11.88}, "sites": [["Hf", "1a", 0, 0, 0], ["Ti", "2g", 0, 0, 0.356], ["Ti", "2h", 0.5, 0.5, 0.1932], ["Cu", "1d", 0.5, 0.5, 0.5]], "relaxed_in": "r²SCAN", "starting_structure": "a calculated one from the Alexandria database"}, "values": {"plasma_frequency_eV": 3.28, "rms_fermi_velocity_1e5_m_per_s": 2.78, "resistivity_times_mean_free_path_1e-16_ohm_m2": 13.8, "lowest_plasma_frequency_eV": 3.13, "highest_plasma_frequency_eV": 3.35, "resistivity_times_mean_free_path_along_best_axis_1e-16_ohm_m2": 12.7, "resistivity_times_mean_free_path_along_worst_axis_1e-16_ohm_m2": 17.0}, "ground_state": {"method": "r²SCAN", "program": "dft", "energy_above_hull_meV_per_atom": 73, "magnetic_order": "none"}, "notes_on_the_results": {"notes": ["The plasma frequency is 3.35 eV in the ab plane and 3.13 along c, with a root mean square of 3.28. On their own k-mesh, these sums have 0.91 states per eV and atom at the Fermi level.", "The resistivity times λ is 12.7 × 10⁻¹⁶ Ω m² in the ab plane and 17.0 along c, with a harmonic mean of 13.8."]}, "run_times": {"this_property": ["r²SCAN single point with band energies, 5 runs (6 atoms, 484 k-points): from 13 s (bands at 84 k-points) to 20 s (bands at 320 k-points) on 4 vCPUs, summing to 84 s.", "r²SCAN single point with band energies, 2 runs (6 atoms, 484 k-points): 9 s (bands at 507 k-points) and 15 s (bands at 1,224 k-points) on 16 vCPUs (AMD EPYC).", "BoltzTraP2, band interpolation and Boltzmann transport, 4 runs (6 atoms, 7 bands): from 5 s (84 irreducible k-points) to 13 s (1,224 irreducible k-points) on 4 vCPUs (AMD EPYC), summing to 28 s.", "Together these used 14 vCPU-minutes."]}}